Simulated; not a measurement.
{"formula": "CaPtO3", "space_group": "Cmcm", "property": "the elastic constants, and the bulk, shear and Young's moduli", "method": {"name": "small strains, starting from the crystal as relaxed in rev-vdW-DF2", "program": "VASP 6.6.1", "run_in": "rev-vdW-DF2", "as_run": ["VASP strained the relaxed crystal, in rev-vdW-DF2."], "in_general": "The cell is strained slightly along each independent direction, its atoms are relaxed, and the elastic constants are read from the stresses, in the ground state's own method and magnetic order. The moduli are Hill's means for a dense polycrystal at 0 K. They say how a perfect crystal gives at first, and nothing of when it yields or breaks. Our DFT code, VASP or ABINIT gives the forces and stresses, and our own scripts fit the constants to them. Outside our DFT code they also relax the atoms, and they correct VASP's stress for its cutoff."}, "notes": ["VASP strained the relaxed crystal, in rev-vdW-DF2."], "values": {"bulk_modulus_in_GPa": 159, "shear_modulus_in_GPa": 75, "Young's_modulus_in_GPa": 193}, "structure": {"cell": {"a": 3.161, "b": 9.874, "c": 7.374}, "sites": [["Ca", "4c", 0, 0.2495, 0.25], ["Pt", "4a", 0, 0, 0], ["O", "4c", 0, 0.9155, 0.25], ["O", "8f", 0, 0.3708, 0.5469]], "relaxed_in": "rev-vdW-DF2", "starting_structure": "a measured one from the Crystallography Open Database"}, "notes_on_the_results": {"notes": ["Elastic constants in GPa (atoms relaxed under strains of about 1%, x along a and y in the plane of a and b): C₁₁ = 345, C₁₂ = 95.4, C₁₃ = 65.2, C₂₂ = 217, C₂₃ = 123, C₃₃ = 312, C₄₄ = 67.9, C₅₅ = 45.6, C₆₆ = 87.0.", "A polycrystal, by Hill's mean: bulk modulus 159 GPa, shear modulus 74.6 GPa, Young's modulus 193 GPa, Poisson's ratio 0.30."]}, "run_times": {"this_calculation": ["The learned potential PET-OMat, finite-difference Hessian to precondition DFT's relaxation, 7 runs (10 atoms): 7 to 8 s each on 4 vCPUs (Intel Xeon), summing to 55 s.", "VASP, rev-vdW-DF2 relaxation in a fixed cell for the elastic constants, 7 runs (10 atoms, 162 k-points): from 84 s (2 steps) to 3.7 min (3 steps) on 16 vCPUs, summing to 21 min.", "Together these used 5.5 vCPU-hours."]}}